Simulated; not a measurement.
{"formula": "Y2Te3", "space_group": "Fddd", "property": "phonon spectrum", "method": {"name": "harmonic phonons by finite displacements in r²SCAN+rVV10", "program": "The DFT code for the forces and phonopy 4.13 for the dynamical matrices, with our own scripts for the force constants, their interpolation and the sums", "known_error": "In our tests of r²SCAN on insulators without moments, the highest optical frequency at Γ, without any longitudinal shift, was typically 1.3% from the measured one (91 crystals) and the entropy at 298 K 1.2% (62), with nine in ten within about 6 and 4%, but one soft polar mode was 30% too low. Those tests had phonopy's usual interpolation, and not this one, which hasn't been tested against measurement. It's least sure for the softest sound waves, which it can make too stiff or too soft, and so for the displacements, above all in layers, chains or molecules."}, "notes": ["The force constants are from frozen waves at 5 distinct wavevectors, on a superlattice that is at least 15 Å across.", "The LO–TO splitting is from Born charges and ε∞ found by perturbation theory with r²SCAN.", "The optical frequencies at Γ are without the shift of the longitudinal modes.", "The sums over the modes are given whether or not the crystal survives to each temperature, and leave out anharmonicity and thermal expansion.", "An instability between the calculated wavevectors could be missed, as could a weak one to a uniform strain.", "The Debye temperature is that of a Debye spectrum with the same mean frequency, and can lie far from the usual one, which rests on the sound waves.", "Wavevectors q are in the reciprocal axes of the conventional cell. After ≡ comes the shortest equivalent one.", "The values leave out spin–orbit coupling.", "The remaining notes are on the crystal's structure and ground state.", "Without spin–orbit coupling, a narrow gap in r²SCAN+rVV10 of a compound of Sb, Te, Hg or Tl can be too wide as well as too narrow.", "With spin–orbit coupling a gap in r²SCAN+rVV10 is usually too narrow, so it needn't be nearer the real one than the gap without."], "caution": "The crystal's structure or ground state is in some doubt; see the notes after the results.", "structure": {"origin_choice": 2, "cell": {"a": 8.683, "b": 12.256, "c": 26.016}, "sites": [["Y", "16g", 0.125, 0.125, 0.042], ["Y", "16g", 0.125, 0.125, 0.3755], ["Te", "16e", 0.3774, 0.125, 0.125], ["Te", "32h", 0.1242, 0.3757, 0.2081]], "relaxed_in": "r²SCAN+rVV10", "starting_structure": "a calculated one from the Materials Project"}, "values": {"has_imaginary_modes": false, "highest_frequency_cm-1": 202, "optical_frequencies_at_gamma_cm-1": [37, 51, 53, 58, 59, 60, 67, 67, 71, 72, 72, 72, 74, 75, 81, 83, 84, 84, 88, 97, 98, 100, 104, 104, 107, 108, 109, 113, 114, 120, 122, 122, 126, 130, 131, 134, 135, 140, 140, 142, 144, 146, 147, 149, 150, 154, 154, 154, 162, 163, 171, 179, 181, 188, 188, 191, 191], "highest_longitudinal_frequency_at_gamma_cm-1": 202, "frequencies_at_zone_boundary_cm-1": {"q = (0, 0, 1)": [23, 23, 29, 29, 44, 44, 56, 56, 66, 66, 70, 70, 71, 71, 75, 75, 76, 76, 83, 83, 87, 87, 99, 99, 100, 100, 104, 104, 108, 108, 118, 118, 123, 123, 127, 127, 130, 130, 135, 135, 138, 138, 142, 142, 145, 145, 153, 153, 156, 156, 164, 164, 171, 171, 177, 177, 196, 196, 198, 198], "q = (1/2, 1/2, 1/2)": [35, 40, 45, 45, 53, 56, 56, 60, 61, 65, 66, 68, 68, 73, 75, 76, 77, 83, 83, 86, 88, 88, 94, 94, 97, 98, 105, 105, 110, 110, 113, 115, 118, 118, 120, 120, 134, 134, 136, 137, 142, 142, 144, 145, 146, 148, 150, 151, 155, 159, 160, 167, 169, 170, 178, 178, 184, 185, 191, 199], "q = (0, 1, 0)": [35, 35, 44, 44, 53, 53, 56, 56, 59, 59, 62, 62, 72, 72, 73, 73, 76, 76, 79, 79, 87, 87, 97, 97, 100, 100, 107, 107, 109, 109, 117, 117, 120, 120, 124, 124, 135, 135, 135, 135, 137, 137, 143, 143, 147, 147, 150, 150, 150, 150, 164, 164, 166, 166, 175, 175, 189, 189, 196, 196], "q = (1, 0, 0) ≡ (0, 1, 1)": [36, 36, 48, 48, 57, 57, 57, 57, 59, 59, 61, 61, 66, 66, 70, 70, 75, 75, 82, 82, 89, 89, 97, 97, 99, 99, 105, 105, 112, 112, 119, 119, 119, 119, 130, 130, 130, 130, 131, 131, 136, 136, 143, 143, 148, 148, 150, 150, 152, 152, 158, 158, 174, 174, 180, 180, 185, 185, 197, 197]}, "dispersion_cm-1": {"(ζ, 0, 0)": {"ζ = 0": [0, 0, 0, 37, 51, 53, 58, 59, 60, 67, 67, 71, 72, 72, 72, 74, 75, 81, 83, 84, 84, 88, 97, 98, 100, 104, 104, 107, 108, 109, 113, 114, 120, 122, 123, 126, 130, 131, 135, 140, 140, 142, 144, 146, 147, 149, 150, 153, 154, 154, 162, 163, 168, 171, 179, 188, 188, 191, 191, 201], "ζ = 1/2*": [34, 41, 43, 44, 45, 52, 54, 58, 59, 63, 64, 67, 69, 69, 76, 76, 77, 77, 81, 83, 83, 88, 96, 97, 100, 100, 106, 107, 112, 115, 116, 116, 119, 119, 128, 131, 132, 133, 134, 134, 142, 143, 146, 147, 149, 150, 153, 153, 154, 155, 159, 161, 161, 176, 178, 180, 185, 186, 186, 195], "ζ = 1": [36, 36, 48, 48, 57, 57, 57, 57, 59, 59, 61, 61, 66, 66, 70, 70, 75, 75, 82, 82, 89, 89, 97, 97, 99, 99, 105, 105, 112, 112, 119, 119, 119, 119, 130, 130, 130, 130, 131, 131, 136, 136, 143, 143, 148, 148, 150, 150, 152, 152, 158, 158, 174, 174, 180, 180, 185, 185, 197, 197]}, "(0, ζ, 0)": {"ζ = 0": [0, 0, 0, 37, 51, 53, 58, 59, 60, 67, 67, 71, 72, 72, 72, 74, 75, 83, 83, 84, 84, 88, 97, 98, 100, 104, 104, 107, 108, 109, 113, 114, 120, 122, 122, 126, 130, 131, 134, 140, 140, 142, 144, 144, 146, 147, 149, 152, 154, 154, 162, 163, 171, 179, 181, 182, 188, 191, 191, 202], "ζ = 1/2*": [24, 24, 44, 49, 50, 53, 56, 56, 61, 61, 68, 72, 73, 73, 74, 76, 77, 85, 85, 86, 91, 91, 91, 92, 97, 101, 105, 106, 107, 109, 109, 109, 118, 118, 121, 123, 132, 134, 136, 138, 139, 142, 145, 145, 145, 146, 146, 148, 151, 152, 153, 166, 172, 174, 182, 184, 186, 192, 195, 196], "ζ = 1": [35, 35, 44, 44, 53, 53, 56, 56, 59, 59, 62, 62, 72, 72, 73, 73, 76, 76, 79, 79, 87, 87, 97, 97, 100, 100, 107, 107, 109, 109, 117, 117, 120, 120, 124, 124, 135, 135, 135, 135, 137, 137, 143, 143, 147, 147, 150, 150, 150, 150, 164, 164, 166, 166, 175, 175, 189, 189, 196, 196]}, "(0, 0, ζ)": {"ζ = 0": [0, 0, 0, 37, 51, 53, 58, 59, 60, 67, 67, 71, 72, 72, 72, 74, 75, 81, 83, 84, 84, 88, 97, 98, 100, 104, 104, 107, 108, 109, 113, 117, 120, 122, 122, 126, 131, 134, 135, 135, 140, 140, 142, 144, 146, 149, 150, 154, 154, 154, 162, 163, 166, 179, 181, 188, 188, 191, 191, 200], "ζ = 1/2*": [12, 15, 23, 32, 43, 53, 57, 59, 65, 67, 67, 67, 71, 71, 71, 74, 76, 81, 82, 84, 86, 87, 98, 98, 100, 103, 103, 106, 108, 109, 115, 117, 121, 123, 125, 125, 132, 132, 134, 136, 140, 140, 141, 141, 146, 148, 150, 153, 153, 158, 161, 164, 170, 173, 177, 184, 192, 194, 195, 200], "ζ = 1": [23, 23, 29, 29, 44, 44, 56, 56, 66, 66, 70, 70, 71, 71, 75, 75, 76, 76, 83, 83, 87, 87, 99, 99, 100, 100, 104, 104, 108, 108, 118, 118, 123, 123, 127, 127, 130, 130, 135, 135, 138, 138, 142, 142, 145, 145, 153, 153, 156, 156, 164, 164, 171, 171, 177, 177, 196, 196, 198, 198]}}, "density_of_states": {"bin_width_cm-1": 20, "percent_of_modes": [0, 4, 10, 16, 13, 14, 12, 17, 7, 8, 0]}, "mean_frequency_cm-1": 112, "mean_frequency_by_element_cm-1": {"Y": 132, "Te": 100}, "debye_temperature_of_the_mean_frequency_K": 216, "widest_gap_cm-1": 0, "zero_point_energy_meV_per_atom": 20.9, "vibrational_free_energy_meV_per_atom": {"50 K": 20, "100 K": 13, "200 K": -14, "298 K": -53, "600 K": -217, "1000 K": -495}, "vibrational_entropy_J_per_K_mol_atoms": {"50 K": 6.9, "100 K": 18.1, "200 K": 33.3, "298 K": 42.9, "600 K": 60.1, "1000 K": 72.8}, "isochoric_heat_capacity_J_per_K_mol_atoms": {"50 K": 11.9, "100 K": 19.8, "200 K": 23.5, "298 K": 24.3, "600 K": 24.8, "1000 K": 24.9}, "isochoric_specific_heat_at_298_K_J_per_g_K": 0.216, "mean_on_site_force_constant_N_per_m": {"Y": 102, "Te": 86}, "rms_displacement_along_one_axis_at_298_K_Å": {"Y": 0.103, "Te": 0.103}, "rms_displacement_along_one_axis_at_0_K_Å": {"Y": 0.042, "Te": 0.04}, "rms_displacement_by_axis_at_298_K_Å": {"Y": {"a": 0.105, "b": 0.102, "c": 0.1}, "Te": {"a": 0.103, "b": 0.103, "c": 0.104}}}, "ground_state": {"method": "r²SCAN+rVV10", "program": "dft", "energy_above_hull_meV_per_atom": 0, "magnetic_order": "none"}, "notes_on_the_results": {"notes": ["For the interpolation, each force constant, apart from the dipoles' part, which is summed by Ewald's method, is shared among its pair's periodic images, with weights that fall as the seventh power of their distance, and the shares are then adjusted to meet Born and Huang's conditions of rotational invariance and zero stress. That leaves the modes at the superlattice's own wavevectors as they were calculated.", "The zone's boundary is listed only where a wave doubles the cell. The softest mode there has 67% of its kinetic energy on Te and 33% on Y, and moves the atoms mostly along b.", "The spectrum has no gap wider than 6 cm⁻¹.", "The dispersion's lines are in the reciprocal axes of the conventional cell, and run from Γ up to the wave that doubles the primitive cell. A point with * is interpolated, which is least sure for the lowest branches, and can make a real mode imaginary, or an imaginary one real. At ζ = 0 the longitudinal modes have their shift for that direction.", "The remaining notes are on the crystal's structure and ground state.", "The ground state's band edges weren't searched for again with spin–orbit coupling, so its gap with that may be too wide."]}, "run_times": {"this_property": ["r²SCAN+rVV10 single point, 75 runs: from 22 s (20 atoms, 96 k-points) to 1.9 min (40 atoms, 48 k-points) on 16 vCPUs (AMD EPYC), summing to 1.7 h.", "r²SCAN DFPT permittivity and Born charges with their ground state (20 atoms, 32 k-points, 216-point k-mesh for the density and further k-points of its own for the field's response): 3.5 min on 16 vCPUs (AMD EPYC).", "phonopy, phonon spectrum and thermal properties from given force constants (20 atoms): 3 s on 4 vCPUs (AMD EPYC).", "phonopy, phonon spectrum and thermal properties from given force constants (20 atoms): 17 s on 1 vCPU (Intel Xeon).", "phonopy, phonon density of states from given force constants (20 atoms): 4 s on 1 vCPU (Intel Xeon).", "phonopy, phonon dispersion from given force constants (20 atoms): 1 s on 1 vCPU (Intel Xeon).", "Together these used 28 vCPU-hours."]}}